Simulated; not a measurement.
{"formula": "Ta3CrGa2C2", "space_group": "P3m1", "property": "magnetic ground state among collinear orders", "method": {"name": "r²SCAN", "program": "dft", "known_error": "On metals of V to Ni other than oxides and halides in our tests, it told rightly whether a magnet has a net moment or is an antiferromagnet in 82 of 96, made strong magnets' net moments 14% too large on average, and gave moments to 13 of 22 that have no magnetic order. Its competing phases and elements may have used any of our builds. Put on one zero, their energies agreed within 0.13 meV per atom in nine of ten, but about one magnetic run in fifty ended in another state."}, "notes": ["The moments are spins alone, and a site's is that within a sphere whose radius is about 0.4 of its atom's shortest bond.", "A label such as Ta1 counts that element's sites, in the structure's order.", "The values with spin–orbit coupling rest on a further run, with no atom moved and the spins started along c. All the others leave it out.", "r²SCAN puts the magnetic metals Cr, Fe and Co too low in energy beside many of their compounds, so one that has been made can seem unstable, most of all where that element is among its competing phases.", "Plain r²SCAN's moments in the antiferromagnetic metals that we tested were about right where the measured ones are large, but 1 to 2 μB too high where those are about 2 μB or less. Plain r²SCAN also gives moments, small or large, to many metals that have no magnetic order."], "caution": "Some of these results are doubtful; see the notes after them.", "values": {"magnetic_order": "antiferromagnetic", "kind_of_order_is_decided_in_this_method": false, "net_moment_μB_per_formula_unit": 0.0, "site_moments_μB": {"Ta1": [0.04, -0.04], "Cr": [2.06, -2.06], "C2": [0.1, -0.1]}, "with_spin_orbit": {"sizes_of_spin_moments_μB": {"Cr": 2.04}}, "without_it_on_the_same_k_points": {"sizes_of_spin_moments_μB": {"Cr": 2.04}}, "list_of_orders": [{"order": "parallel spins", "energy_meV_per_magnetic_atom": 0}, {"order": "the ground state's order (spins opposed in none of the Cr–Cr pairs at 3.08 Å, none at 5.33 Å and all at 13.36 Å)", "energy_meV_per_magnetic_atom": 4.4}, {"order": "spins opposed in 1/3 of the Cr–Cr pairs at 3.08 Å, 2/3 at 5.33 Å and none at 13.36 Å", "energy_meV_per_magnetic_atom": 56}, {"order": "spins opposed in 2/3 of the Cr–Cr pairs at 3.08 Å, 1/3 at 5.33 Å and none at 13.36 Å", "energy_meV_per_magnetic_atom": 121}]}, "structure": {"cell": {"a": 3.077, "c": 13.363}, "sites": [["Ta", "1a", 0, 0, 0], ["Ta", "1a", 0, 0, 0.3252], ["Ta", "1b", "1/3", "2/3", 0.5112], ["Cr", "1b", "1/3", "2/3", 0.8312], ["Ga", "1a", 0, 0, 0.6758], ["Ga", "1b", "1/3", "2/3", 0.1622], ["C", "1c", "2/3", "1/3", 0.4188], ["C", "1c", "2/3", "1/3", 0.9026]], "relaxed_in": "r²SCAN", "starting_structure": "a calculated one from the Open Quantum Materials Database"}, "ground_state": {"method": "r²SCAN", "program": "dft", "energy_above_hull_meV_per_atom": 65}, "notes_on_the_results": {"notes": ["By their coarse meshes of k-points, the list's energies can be several meV off.", "The magnetic order is undecided, since the lowest states are too close to rank with confidence. One of them has a net moment of 2.3 μB per formula unit, and the values are for another. Spins are parallel out to 12.31 Å, and opposed in all of the Cr–Cr pairs at 13.36 Å and in none at 13.41 Å. The spins form alternating (001) layers, 13.4 Å apart.", "This is the lowest state found from ten collinear starts. The list's distances and energies, per Cr, are from rougher runs with fewer k-points, on the structure relaxed from parallel spins. With the two compared states relaxed and with the full k-points, this state lies 1.9 meV per Cr below parallel spins. The list leaves out further states, from +150 up."]}}